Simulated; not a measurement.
{"formula": "YbPO4", "space_group": "I4_1/amd", "property": "relaxed structure and ground state", "method": {"name": "vdW-DF-cx", "program": "VASP 6.6.1", "in_general": "The crystal is relaxed with density functional theory in VASP, a plane-wave PAW code, using vdW-DF-cx, a nonlocal van der Waals functional, with spin. DFT starts from a learned potential's guess (PET-MAD or PET-OMat) where that lies near the starting structure, and from the starting structure too where the guess goes far. A few collinear magnetic orders are tried wherever a moment survives, and the relaxation keeps the starting symmetry unless such an order lowers it. All this is at 0 K, for perfectly ordered crystals, without zero-point energy, spin–orbit coupling or a Hubbard U. VASP gives the energies, forces and stresses, and our own optimiser moves the atoms and the cell, with the stress corrected for the finite cutoff.", "caveats": ["The ground state's runs didn't search the filling of the open d or f shell, so a state of lower energy, perhaps with a gap, may have been missed."]}, "notes": ["Yb's 4f electrons are in the valence. Functionals often place such levels poorly, and we haven't tested vdW-DF-cx on them."], "structure": {"origin_choice": 2, "cell": {"a": 6.841, "c": 6.009}, "sites": [["Yb", "4a", 0, 0.75, 0.125], ["P", "4b", 0, 0.25, 0.375], ["O", "16h", 0, 0.0732, 0.2139]], "relaxed_in": "vdW-DF-cx", "starting_structure": "a measured one from the Crystallography Open Database", "before_relaxation": {"space_group": "I4_1/amd", "origin_choice": 2, "cell": {"a": 6.809, "c": 5.964}, "sites": [["Yb", "4a", 0, 0.75, 0.125], ["P", "4b", 0, 0.25, 0.375], ["O", "16h", 0, 0.074, 0.215]]}}, "values": {"volume_Å3_per_atom": 11.72, "density_g_per_cm3": 6.33, "formation_energy_eV_per_atom": -2.833, "band_gap_eV": 0.0, "magnetic_order": "ferromagnetic", "net_spin_moment_μB_per_formula_unit": 1.0, "largest_atomic_spin_moment_μB": 0.81}, "measured": ["Measured at an unlisted temperature: a = 6.809 Å and c = 5.964 Å (Ni et al., American Mineralogist 80, 21, 1995; COD 9001660). The relaxed volume is 1.7% larger. In the measured cell, the relaxed fractional coordinates put every atom within 0.01 Å of its measured place."], "notes_on_the_results": {"notes": ["Relaxed YbPO₄: space group I4_1/amd, 12 atoms in the primitive cell, 11.72 Å³ per atom, 6.33 g/cm³", "Neighbours: Yb has 8 O (4 at 2.27 and 4 at 2.37 Å) [distorted YbO₈ triangular dodecahedron]. P has 4 O at 1.55 Å. O has 1 P at 1.55 Å and 2 Yb at 2.27 and 2.37 Å. The shortest Yb–Yb distance is 3.74 Å.", "Formation energy: −2.833 eV per atom, from fcc Yb (space group Fm-3m), black P (space group Cmce; measured enthalpies usually start from red P or else from white P, which lies higher) and O₂ molecules.", "Magnetism: ferromagnetic, with a net moment of 1.00 μB per formula unit (μ₀M = 0.166 T). The moments within atomic spheres, whose radii are about 0.4 of each atom's shortest bond and so grow with it, are Yb 0.81, O 0.04 μB.", "This is the lowest state found from 12 collinear starts. On the structure relaxed from parallel spins, rougher runs with fewer k-points give the states these energies in meV per Yb, by the share of Yb–Yb pairs that are opposed: parallel, 0; 1/4 at 3.74 Å, 1/4 at 5.66 Å and half at 5.69 Å, +15.5; 1/4 at 3.74 Å, 3/4 at 5.66 Å and half at 5.69 Å, +20; half at 3.74 Å, half at 5.66 Å and half at 5.69 Å, +27; all at 3.74 Å, all at 5.66 Å and none at 5.69 Å, +56. An order that turns over less often, as with two layers up and two down, or unevenly, as with one spin in four, lies closer to parallel spins, at +15.5 meV per Yb in the rougher runs, but isn't counted as the best other state. The list leaves out further states, from +27 up.", "Band gap (vdW-DF-cx): none, so it is a metal. The density of states at the Fermi level, averaged over about 0.1 eV, is 1.58 per eV per atom. Its spin polarisation is 100%, in favour of the minority spin. It is a half-metal: the majority spin has a gap of 6.06 eV, with the Fermi level 0.41 eV above the gap's lower edge."]}, "run_times": {"this_calculation": ["VASP, vdW-DF-cx single point, 12 runs (12 atoms): from 2.3 min (5×5×5 k-mesh, spin-polarised, light settings) to 19 min (4×4×4 k-mesh, spin-polarised, light settings) on 16 vCPUs, summing to 87 min.", "VASP, vdW-DF-cx single point, 5 runs (spin-polarised, light settings): from 5.7 min (24 atoms, 64 k-points) to 45 min (24 atoms, 48 k-points) on 32 vCPUs, summing to 97 min.", "The learned potential PET-OMat, finite-difference Hessian to precondition DFT's relaxation, 3 runs (12 atoms): 7 to 13 s each on 4 vCPUs (AMD EPYC), summing to 30 s.", "VASP, vdW-DF-cx relaxation, 3 runs (12 atoms, spin-polarised): from 14 min (7×7×7 k-mesh, 3 steps) to 44 min (144 k-points, 5 steps) on 16 vCPUs, summing to 73 min.", "VASP, vdW-DF-cx single point with band energies (12 atoms, 7×7×7 k-mesh, bands at 103 k-points, spin-polarised): 11 min on 16 vCPUs (Intel Xeon).", "Together these used 97 vCPU-hours."]}}